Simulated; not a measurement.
{"formula": "MgCoGe2O6", "space_group": "P-1", "property": "infrared spectrum", "method": {"name": "r²SCAN+U (U = 2.3 eV on Co), from the harmonic vibrations at Γ and the Born charges, with those charges from Berry phases, and with the electronic permittivity in HSE06", "program": "dft", "known_error": "In our tests of r²SCAN on 200 measured infrared and Raman lines of 41 crystals, half of the frequencies were within 1.6% and nine in ten within 7%, soft ones worst, but no intensity was compared with a measurement; none of those tests was on a magnet."}, "notes": ["In our tests HSE06's electronic permittivity was 5% below the measured one in MnO, and 7 to 25% below PBEsol+U's in four oxides.", "By symmetry, the optical modes are 30Ag, seen in Raman spectra alone; and 27Au, seen in infrared spectra alone.", "Only a few kinds of bond are examined in naming a mode's motion, so it may also stretch others.", "The lines are at their harmonic, transverse frequencies. Stability away from Γ wasn't calculated. Intensities are areas, averaged over directions and for a mole of the formula as it's written. A relative one has the largest as 100, and is null where symmetry forbids the line. Only the main shares of the kinetic energy are given.", "The remaining notes are on the crystal's structure and ground state.", "In our tests on oxides, the gap in r²SCAN with a U missed measured ones by 0.5 eV on average, and was about as often too wide as too narrow.", "r²SCAN+U can choose the wrong magnetic order, or give one to a crystal that really has none.", "With a U, an order of the d orbitals can distort a crystal far more than it really does."], "structure": {"cell": {"a": 5.169, "b": 6.581, "c": 6.586, "alpha": 85.66, "beta": 82.48, "gamma": 82.18}, "sites": [["Mg", "2i", 0.2503, 0.2321, 0.2694], ["Co", "2i", 0.2491, 0.5905, 0.9065], ["Ge", "2i", 0.2097, 0.104, 0.7937], ["Ge", "2i", 0.2913, 0.7076, 0.3957], ["O", "2i", 0.099, 0.9316, 0.2907], ["O", "2i", 0.117, 0.6417, 0.625], ["O", "2i", 0.1346, 0.2903, 0.9747], ["O", "2i", 0.3652, 0.5251, 0.2115], ["O", "2i", 0.3852, 0.8744, 0.859], ["O", "2i", 0.3999, 0.2084, 0.5694]], "relaxed_in": "r²SCAN+U (U = 2.3 eV on Co)", "starting_structure": "a calculated one from the Materials Project"}, "values": {"infrared_active_lines": 27, "strongest_line_cm-1": 741, "its_intensity_km_per_mol": 936, "total_intensity_km_per_mol": 5799, "highest_polar_longitudinal_frequency_cm-1": 890, "lines": [{"frequency_cm-1": 115, "symmetry": "Ag", "relative_intensity": null, "raman_active": true, "kinetic_energy": "Ge 64%, O 20%"}, {"frequency_cm-1": 119, "symmetry": "Ag", "relative_intensity": null, "raman_active": true, "kinetic_energy": "Ge 77%, O 22%"}, {"frequency_cm-1": 153, "symmetry": "Ag", "relative_intensity": null, "raman_active": true, "kinetic_energy": "Ge 40%, Co 38%, O 21%"}, {"frequency_cm-1": 159, "symmetry": "Ag", "relative_intensity": null, "raman_active": true, "kinetic_energy": "Co 50%, Ge 28%, O 19%"}, {"frequency_cm-1": 162, "symmetry": "Au", "relative_intensity": 0, "raman_active": false, "kinetic_energy": "Co 54%, Ge 29%, O 15%"}, {"frequency_cm-1": 170, "symmetry": "Ag", "relative_intensity": null, "raman_active": true, "kinetic_energy": "Ge 45%, O 22%, Mg 19%"}, {"frequency_cm-1": 173, "symmetry": "Au", "relative_intensity": 2, "raman_active": false, "kinetic_energy": "Co 38%, Ge 38%, O 17%"}, {"frequency_cm-1": 179, "symmetry": "Au", "relative_intensity": 1, "raman_active": false, "kinetic_energy": "Ge 42%, Co 36%, O 18%"}, {"frequency_cm-1": 195, "symmetry": "Ag", "relative_intensity": null, "raman_active": true, "kinetic_energy": "Co 46%, O 34%, Mg 17%"}, {"frequency_cm-1": 204, "symmetry": "Ag", "relative_intensity": null, "raman_active": true, "kinetic_energy": "Ge 47%, O 22%, Mg 18%"}, {"frequency_cm-1": 210, "symmetry": "Ag", "relative_intensity": null, "raman_active": true, "kinetic_energy": "O 45%, Mg 30%, Co 20%"}, {"frequency_cm-1": 211, "symmetry": "Au", "relative_intensity": 8, "raman_active": false, "kinetic_energy": "O 71%, Ge 16%"}, {"frequency_cm-1": 240, "symmetry": "Au", "relative_intensity": 13, "raman_active": false, "kinetic_energy": "Ge 42%, Mg 23%, O 21%"}, {"frequency_cm-1": 249, "symmetry": "Ag", "relative_intensity": null, "raman_active": true, "kinetic_energy": "O 45%, Co 36%, Ge 18%"}, {"frequency_cm-1": 257, "symmetry": "Au", "relative_intensity": 38, "raman_active": false, "kinetic_energy": "O 56%, Ge 20%, Co 17%"}, {"frequency_cm-1": 260, "symmetry": "Au", "relative_intensity": 1, "raman_active": false, "kinetic_energy": "O 72%, Ge 21%"}, {"frequency_cm-1": 263, "symmetry": "Ag", "relative_intensity": null, "raman_active": true, "kinetic_energy": "Ge 52%, O 28%"}, {"frequency_cm-1": 279, "symmetry": "Au", "relative_intensity": 0, "raman_active": false, "kinetic_energy": "Ge 48%, O 46%"}, {"frequency_cm-1": 284, "symmetry": "Ag", "relative_intensity": null, "raman_active": true, "kinetic_energy": "O 46%, Mg 31%, Ge 15%"}, {"frequency_cm-1": 288, "symmetry": "Au", "relative_intensity": 10, "raman_active": false, "kinetic_energy": "O 48%, Mg 30%"}, {"frequency_cm-1": 297, "symmetry": "Ag", "relative_intensity": null, "raman_active": true, "kinetic_energy": "O 37%, Mg 30%, Ge 29%"}, {"frequency_cm-1": 299, "symmetry": "Au", "relative_intensity": 0, "raman_active": false, "kinetic_energy": "Mg 49%, O 27%"}, {"frequency_cm-1": 300, "symmetry": "Ag", "relative_intensity": null, "raman_active": true, "kinetic_energy": "O 71%, Co 21%"}, {"frequency_cm-1": 305, "symmetry": "Au", "relative_intensity": 5, "raman_active": false, "kinetic_energy": "Mg 53%, O 29%"}, {"frequency_cm-1": 320, "symmetry": "Ag", "relative_intensity": null, "raman_active": true, "kinetic_energy": "Mg 42%, O 41%"}, {"frequency_cm-1": 323, "symmetry": "Au", "relative_intensity": 0, "raman_active": false, "kinetic_energy": "O 78%"}, {"frequency_cm-1": 328, "symmetry": "Ag", "relative_intensity": null, "raman_active": true, "kinetic_energy": "O 98%"}, {"frequency_cm-1": 354, "symmetry": "Au", "relative_intensity": 31, "raman_active": false, "kinetic_energy": "O 58%, Mg 18%, Co 15%"}, {"frequency_cm-1": 364, "symmetry": "Au", "relative_intensity": 11, "raman_active": false, "kinetic_energy": "O 66%"}, {"frequency_cm-1": 364, "symmetry": "Ag", "relative_intensity": null, "raman_active": true, "kinetic_energy": "O 59%, Mg 23%"}, {"frequency_cm-1": 381, "symmetry": "Au", "relative_intensity": 79, "raman_active": false, "kinetic_energy": "O 81%"}, {"frequency_cm-1": 390, "symmetry": "Ag", "relative_intensity": null, "raman_active": true, "kinetic_energy": "O 82%"}, {"frequency_cm-1": 395, "symmetry": "Au", "relative_intensity": 57, "raman_active": false, "kinetic_energy": "O 82%"}, {"frequency_cm-1": 404, "symmetry": "Ag", "relative_intensity": null, "raman_active": true, "kinetic_energy": "O 89%"}, {"frequency_cm-1": 407, "symmetry": "Ag", "relative_intensity": null, "raman_active": true, "kinetic_energy": "O 89%"}, {"frequency_cm-1": 412, "symmetry": "Au", "relative_intensity": 3, "raman_active": false, "kinetic_energy": "O 73%, Ge 24%"}, {"frequency_cm-1": 452, "symmetry": "Ag", "relative_intensity": null, "raman_active": true, "kinetic_energy": "O 51%, Mg 28%, Ge 20%"}, {"frequency_cm-1": 462, "symmetry": "Au", "relative_intensity": 36, "raman_active": false, "kinetic_energy": "O 55%, Mg 37%"}, {"frequency_cm-1": 463, "symmetry": "Ag", "relative_intensity": null, "raman_active": true, "kinetic_energy": "O 86%"}, {"frequency_cm-1": 466, "symmetry": "Au", "relative_intensity": 4, "raman_active": false, "kinetic_energy": "O 97%"}, {"frequency_cm-1": 474, "symmetry": "Ag", "relative_intensity": null, "raman_active": true, "kinetic_energy": "O 78%, Mg 18%"}, {"frequency_cm-1": 543, "symmetry": "Au", "relative_intensity": 47, "raman_active": false, "kinetic_energy": "O 80%, Ge 19%", "motion": "stretches Ge–O"}, {"frequency_cm-1": 569, "symmetry": "Ag", "relative_intensity": null, "raman_active": true, "kinetic_energy": "O 84%"}, {"frequency_cm-1": 585, "symmetry": "Ag", "relative_intensity": null, "raman_active": true, "kinetic_energy": "O 80%, Ge 19%", "motion": "stretches Ge–O"}, {"frequency_cm-1": 595, "symmetry": "Au", "relative_intensity": 11, "raman_active": false, "kinetic_energy": "O 86%", "motion": "stretches Ge–O"}, {"frequency_cm-1": 687, "symmetry": "Ag", "relative_intensity": null, "raman_active": true, "kinetic_energy": "O 92%", "motion": "stretches Ge–O"}, {"frequency_cm-1": 688, "symmetry": "Au", "relative_intensity": 58, "raman_active": false, "kinetic_energy": "O 92%", "motion": "stretches Ge–O"}, {"frequency_cm-1": 707, "symmetry": "Ag", "relative_intensity": null, "raman_active": true, "kinetic_energy": "O 86%", "motion": "stretches Ge–O"}, {"frequency_cm-1": 712, "symmetry": "Au", "relative_intensity": 34, "raman_active": false, "kinetic_energy": "O 88%", "motion": "stretches Ge–O"}, {"frequency_cm-1": 741, "symmetry": "Au", "relative_intensity": 100, "raman_active": false, "kinetic_energy": "O 84%, Ge 15%", "motion": "stretches Ge–O"}, {"frequency_cm-1": 770, "symmetry": "Ag", "relative_intensity": null, "raman_active": true, "kinetic_energy": "O 92%", "motion": "stretches Ge–O"}, {"frequency_cm-1": 776, "symmetry": "Au", "relative_intensity": 6, "raman_active": false, "kinetic_energy": "O 97%", "motion": "stretches Ge–O"}, {"frequency_cm-1": 783, "symmetry": "Ag", "relative_intensity": null, "raman_active": true, "kinetic_energy": "O 81%, Ge 19%", "motion": "stretches Ge–O"}, {"frequency_cm-1": 823, "symmetry": "Ag", "relative_intensity": null, "raman_active": true, "kinetic_energy": "O 88%", "motion": "stretches Ge–O"}, {"frequency_cm-1": 832, "symmetry": "Au", "relative_intensity": 27, "raman_active": false, "kinetic_energy": "O 87%", "motion": "stretches Ge–O"}, {"frequency_cm-1": 837, "symmetry": "Ag", "relative_intensity": null, "raman_active": true, "kinetic_energy": "O 91%", "motion": "stretches Ge–O"}, {"frequency_cm-1": 840, "symmetry": "Au", "relative_intensity": 34, "raman_active": false, "kinetic_energy": "O 85%", "motion": "stretches Ge–O"}]}, "ground_state": {"method": "r²SCAN+U", "program": "dft", "energy_above_hull_meV_per_atom": 8, "magnetic_order": "antiferromagnetic"}, "notes_on_the_results": {"notes": ["The Born charges, as means over directions and each element's atoms, are 2.24 for Mg, 2.30 for Co, 3.30 for Ge and −1.86 for O. A line's dipole needn't follow from the mean Born charges, since their principal values run from −2.74 to −1.25 for O.", "The remaining notes are on the crystal's structure and ground state.", "The crystal's structure is within 0.1 Å of space group C2/c.", "The crystal's relaxation began in space group C2/c with 20 atoms in the primitive cell, and didn't keep that symmetry."]}, "run_times": {"this_property": ["r²SCAN+U finite-difference Γ-point phonons with their ground state (40 atoms, 40 k-points, spin-polarised): 50 min on 16 vCPUs (Intel Xeon).", "r²SCAN+U single point with Berry-phase polarisation, 61 runs (40 atoms, 72 k-points, spin-polarised): 44 s to 4.2 min each on 16 vCPUs, summing to 2.6 h.", "HSE06 single point (40 atoms, 12 k-points, spin-polarised): 13 min on 16 vCPUs (Intel Xeon).", "HSE06 DFPT permittivity and Born charges with their ground state (40 atoms, 12 k-points, spin-polarised): 56 min on 32 vCPUs (Intel Xeon).", "Together these used 88 vCPU-hours."]}}